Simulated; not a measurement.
{"formula": "MoNiIr", "space_group": "Imm2", "property": "Mössbauer parameters", "of": {"nucleus": "193Ir"}, "method": {"name": "r²SCAN", "program": "dft", "known_error": "These runs use's own PAW data, which differ from the ground state's."}, "notes": ["Spin–orbit coupling is left out, which can move the gradients at and beside Ir. In our tests it moved some heavy elements' by next to nothing, and Bi's in Bi₂Se₃ by over half."], "values": {"sites": {"Ir": {"isomer_shift_mm_per_s": 1.13, "quadrupole_splitting_mm_per_s": 1.58, "Vzz_1e21_V_per_m2": 9.86, "asymmetry": 0.47, "Vzz_axis": "along b"}}}, "structure": {"cell": {"a": 2.708, "b": 3.738, "c": 7.957}, "sites": [["Mo", "2a", 0, 0, 0], ["Ni", "2a", 0, 0, 0.3339], ["Ir", "2a", 0, 0, 0.6701]], "relaxed_in": "r²SCAN", "starting_structure": "a calculated one from the Alexandria database"}, "ground_state": {"method": "r²SCAN", "program": "dft", "energy_above_hull_meV_per_atom": 37, "magnetic_order": "none"}, "notes_on_the_results": {"notes": ["The parameters are for atoms at rest. Velocities are for the γ ray of 73 keV. The splitting has the sign of eQVzz, for the ground level's tabulated quadrupole moment Q of +751 mb (Stone, IAEA, INDC(NDS)-0833, 2021).", "By Löwdin's projections in the DFT code, Ir's d orbitals hold 7.91 electrons, and dxy + dx²−y² − (dxz + dyz)/2 − dz² is +0.02, with z along the axis of Vzz. These counts move charge from anions to cations, so they compare only between sites with like neighbours, and to about 0.03 electron. A positive imbalance makes Vzz more positive, but uneven p orbitals, which aren't counted, often outweigh it.", "The isomer shift is against Ir metal, from the density at the nucleus by a straight line that is fitted to the measured shifts of 7 sites. So few sites make the known error itself unsure, and five of them are complex ions, which we calculated in salts of our own choice."]}, "run_times": {"this_property": ["r²SCAN single point with electric field gradients (3 atoms, 24,696 k-points): 4.0 min on 4 vCPUs (Intel Xeon).", "r²SCAN single point with electric field gradients on a coarser k-mesh as a check (3 atoms, 10,240 k-points): 1.7 min on 4 vCPUs (Intel Xeon).", "r²SCAN single point (3 atoms, 5,184 k-points): 29 s on 4 vCPUs (AMD EPYC).", "Together these used 25 vCPU-minutes."]}}